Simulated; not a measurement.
{"formula": "Zr3Pt4Sb4", "space_group": "I-42m", "property": "Seebeck coefficient against doping and temperature", "of": {"carriers": "electrons"}, "method": {"name": "Boltzmann equation at a constant relaxation time, on r²SCAN's bands with spin–orbit coupling", "program": "The DFT code and BoltzTraP2 26.3.1", "known_error": "In our only tests with gaps over 1 eV in r²SCAN, on three oxides and TiCoSb, whose gaps reach 2.2 eV, it fell short of all 14 measured coefficients, typically by a third."}, "notes": ["BoltzTraP2 interpolated the bands from 149 k-points that symmetry leaves distinct, and misses further points near the edges by about 2 meV.", "In an intermetallic compound of a transition metal, HSE06 can make the gap far too wide.", "Each mass is that of one parabolic band with as many electrons and the same conductivity or Seebeck coefficient. Those are of the electrons alone, and count the undoped crystal's own among them.", "The values without an axis are for grains of all orientations side by side.", "While one sign of carrier conducts, the coefficient depends on how the relaxation time changes with energy, and not on its length. The second set of values has scattering in proportion to the density of states, which in doped crystals missed measurements by more, nearly always falling short, and sometimes had the wrong sign.", "Doping only moves the Fermi level in the static crystal's bands, which is crude at 10²¹ per cm³. Phonon drag and polarons are left out, and whether the crystal can be so doped or so heated isn't calculated.", "The remaining notes are on the crystal's structure and ground state.", "The gap in r²SCAN is typically 20 to 30% too narrow, by our tests.", "With spin–orbit coupling a gap in r²SCAN is usually too narrow, so it needn't be nearer the real one than the gap without."], "caution": "Some of these results are doubtful; see the notes after them.", "structure": {"cell": {"a": 6.381, "c": 12.537}, "sites": [["Zr", "2a", 0, 0, 0], ["Zr", "4d", 0, 0.5, 0.25], ["Pt", "8i", 0.2355, 0.2355, 0.1307], ["Sb", "4c", 0, 0.5, 0], ["Sb", "4e", 0, 0, 0.2659]], "relaxed_in": "r²SCAN", "starting_structure": "a calculated one from the Open Quantum Materials Database"}, "values": {"net_doping_per_cm3": [1e+18, 1e+19, 1e+20, 1e+21], "seebeck_coefficient_microvolt_per_K": {"300 K": [-484, -291, -141, -65], "600 K": [-629, -433, -252, -119], "900 K": [-642, -514, -324, -159]}, "seebeck_coefficient_with_scattering_by_density_of_states_microvolt_per_K": {"300 K": [-413, -218, -59, -25], "600 K": [-517, -321, -143, -45], "900 K": [-547, -395, -208, -71]}, "seebeck_coefficient_by_axis_microvolt_per_K": {"a": {"300 K": [-482, -288, -140, -68], "600 K": [-631, -435, -256, -128], "900 K": [-639, -523, -333, -171]}, "c": {"300 K": [-489, -295, -142, -60], "600 K": [-625, -429, -247, -105], "900 K": [-648, -500, -308, -137]}}, "conductivity_over_relaxation_time_1e18_per_ohm_m_s": {"300 K": [0.03, 0.3, 2.8, 26], "600 K": [0.027, 0.27, 2.7, 25], "900 K": [0.027, 0.25, 2.5, 23]}, "conductivity_over_relaxation_time_by_axis_1e18_per_ohm_m_s": {"a": {"300 K": [0.027, 0.27, 2.5, 23], "600 K": [0.025, 0.25, 2.4, 23], "900 K": [0.025, 0.23, 2.3, 22]}, "c": {"300 K": [0.035, 0.35, 3.4, 30], "600 K": [0.033, 0.32, 3.2, 28], "900 K": [0.031, 0.29, 2.8, 24]}}, "undoped_seebeck_coefficient_microvolt_per_K": {"600 K": 87, "900 K": 5}, "undoped_seebeck_coefficient_with_scattering_by_density_of_states_microvolt_per_K": {"600 K": -104, "900 K": -104}, "undoped_seebeck_coefficient_by_axis_microvolt_per_K": {"a": {"600 K": 205, "900 K": 74}, "c": {"600 K": -153, "900 K": -141}}, "undoped_conductivity_over_relaxation_time_1e18_per_ohm_m_s": {"600 K": 0.00014, "900 K": 0.01}, "undoped_conductivity_over_relaxation_time_by_axis_1e18_per_ohm_m_s": {"a": {"600 K": 0.00014, "900 K": 0.011}, "c": {"600 K": 0.00014, "900 K": 0.01}}, "undoped_carriers_of_each_sign_per_cm3": {"600 K": 2500000000000000.0, "900 K": 2.1e+17}, "fermi_level_above_the_conduction_band_bottom_eV": {"300 K": [-0.08, -0.02, 0.07, 0.24], "600 K": [-0.23, -0.11, 0.03, 0.22], "900 K": [-0.41, -0.23, -0.04, 0.19]}, "conductivity_mass_in_electron_masses": {"300 K": [0.94, 0.94, 1.0, 1.1], "600 K": [1.0, 1.0, 1.1, 1.1], "900 K": [1.1, 1.1, 1.1, 1.2]}, "seebeck_mass_in_electron_masses": {"300 K": [0.93, 0.95, 1.2, 2.2], "600 K": [1.4, 1.4, 1.6, 2.2], "900 K": [1.8, 1.8, 1.9, 2.2]}, "highest_power_factor_over_relaxation_time_1e10_W_per_m_K2_s": {"300 K": 11, "600 K": 35, "900 K": 57}, "doping_at_that_power_factor_per_cm3": {"300 K": 1e+21, "600 K": 1e+21, "900 K": 1e+21}, "seebeck_coefficient_at_that_power_factor_microvolt_per_K": {"300 K": -65, "600 K": -119, "900 K": -159}, "with_a_coefficient_of_at_least_100_microvolt_per_K": {"highest_power_factor_over_relaxation_time_1e10_W_per_m_K2_s": {"300 K": 8.3}, "doping_at_that_power_factor_per_cm3": {"300 K": 3e+20}, "seebeck_coefficient_at_that_power_factor_microvolt_per_K": {"300 K": -100}}, "gap_of_these_bands_eV": 1.08}, "ground_state": {"method": "r²SCAN", "program": "dft", "energy_above_hull_meV_per_atom": 0, "magnetic_order": "none"}, "notes_on_the_results": {"notes": ["The undoped crystal's own electrons and holes change the coefficient by 10 μV/K or more up to 10¹⁸ per cm³ at 900 K, and the second set's often at heavier doping and lower temperature too. Those values hang on the gap, and on giving electrons and holes the same relaxation time. HSE06 gives these bands a gap of 1.31 eV.", "The bands have a gap of 1.08 eV, against a gap of 1.21 eV without spin–orbit coupling.", "Within 0.3 eV of their bottom, the conduction bands have minima at the zone-boundary point k = (0, 0, 1) (one valley), at the zone-boundary point k = (0, 0, 1) (one valley, 0.09 eV higher), at the zone-boundary point k = (0, 0, 1) (one valley, 0.18 eV higher) and at the zone-boundary point k = (0, 0, 1) (one valley, 0.29 eV higher). Here k is in the reciprocal axes of the conventional cell. Valleys with a barrier of under 15 meV between them count as one.", "The undoped values hang on the gap, and the coefficient above all on the assumption that electrons and holes have the same relaxation time. At 600 and 900 K the two sets disagree even in its sign, so the bands alone don't settle it. At 600 K they hold only for a perfect crystal, since a real one's defects can outnumber so few carriers. At 600 K the coefficient can be tens of μV/K off, since the sums count no state over 18 kT from the Fermi level. At 300 K the gap is too wide for the sums to give them.", "The highest power factor is sought among the dopings of 10¹⁷ to 10²¹ per cm³ that give the coefficient the carriers' own sign, and leave the Fermi level within 0.5 eV of the gap. At 300, 600 and 900 K it is still rising at one of those limits. At 300 K its coefficient is under 100 μV/K in size, so the carriers' own conduction of heat would leave a poor thermoelectric."]}, "run_times": {"this_property": ["r²SCAN+SOC single point with band energies, 3 runs (11 atoms, 36 k-points): from 39 s (bands at 20 k-points) to 91 s (bands at 104 k-points) on 16 vCPUs (Intel Xeon), summing to 3.0 min.", "BoltzTraP2, band interpolation and Boltzmann transport (11 atoms, 26 bands, 149 irreducible k-points): 5 s on 4 vCPUs (AMD EPYC).", "BoltzTraP2, band interpolation and search for valleys (11 atoms, 26 bands, 149 irreducible k-points): 2 s on 4 vCPUs (AMD EPYC).", "Together these used 49 vCPU-minutes."]}}